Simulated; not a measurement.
{"formula": "PtSn", "space_group": "P6_3/mmc", "property": "relaxed structure and ground state", "method": {"name": "B3LYP", "program": "dft", "in_general": "The crystal is relaxed with density functional theory in a plane-wave PAW code, using B3LYP, a hybrid functional that was fitted to molecules, with a fifth of exact exchange, with spin. DFT starts from a learned potential's guess (PET-MAD or PET-OMat) where that lies near the starting structure, and from the starting structure too where the guess goes far. A few collinear magnetic orders are tried wherever a moment survives, and the relaxation keeps the starting symmetry unless such an order lowers it. All this is at 0 K, for perfectly ordered crystals, without zero-point energy, spin–orbit coupling, a Hubbard U or long-range dispersion forces. Here r²SCAN relaxes each crystal first and searches its magnetic orders. B3LYP then relaxes it again on a coarser k-mesh, and its energy is corrected to the usual mesh by the change that r²SCAN shows between the two. In HSE06, where we tested it, that leaves an error of about 2 meV per atom in an insulator, and up to 20 in a metal. Where both functionals give a crystal no moments and a gap of over 0.15 eV, and r²SCAN shows that the coarser mesh displaces its structure, that is corrected in the same way."}, "notes": ["B3LYP began from r²SCAN's result, and ran on a coarser k-mesh. Its energy is corrected to the usual mesh by the change that r²SCAN shows between the two, which in a metal leaves it uncertain by 5 to 20 meV per atom."], "values": {"volume_Å3_per_atom": 21.28, "density_g_per_cm3": 12.24, "formation_energy_eV_per_atom": -0.609, "band_gap_eV": 0.0, "magnetic_order": "none"}, "structure": {"cell": {"a": 4.201, "c": 5.569}, "sites": [["Pt", "2a", 0, 0, 0], ["Sn", "2c", "1/3", "2/3", 0.25]], "relaxed_in": "B3LYP", "starting_structure": "a measured one from the Crystallography Open Database", "before_relaxation": {"space_group": "P6_3/mmc", "cell": {"a": 4.108, "c": 5.45}, "sites": [["Pt", "2a", 0, 0, 0], ["Sn", "2c", "1/3", "2/3", 0.25]]}}, "measured": ["Measured at an unlisted temperature: a = 4.108 Å and c = 5.450 Å (Durussel et al., Journal of Alloys and Compounds 215, 175, 1994; COD 1539840). The relaxed volume is 6.9% larger."], "notes_on_the_results": {"notes": ["Relaxed PtSn: space group P6_3/mmc, 4 atoms in the primitive cell, 21.28 Å³ per atom, 12.24 g/cm³", "Neighbours: Pt has 2 Pt at 2.78 Å and 6 Sn at 2.80 Å. Sn has 6 Pt at 2.80 Å. The shortest Sn–Sn distance is 3.69 Å.", "Formation energy: −0.609 eV per atom, from fcc Pt (space group Fm-3m, ferromagnetic in the lowest state that our search found in B3LYP, unlike the real metal) and grey Sn (space group Fd-3m).", "Magnetism: no moments. No lower state with moments came from a search in r²SCAN, or from a start with high spins in B3LYP.", "r²SCAN had relaxed the crystal to 20.29 Å³ per atom.", "Band gap (B3LYP): none, so it is a metal."]}, "run_times": {"this_calculation": ["r²SCAN single point, 6 runs (4 atoms): from 3 s (180 k-points, spin-polarised) to 8 s (3,072 k-points) on 4 vCPUs (AMD EPYC), summing to 25 s.", "r²SCAN relaxation (4 atoms, 567 k-points, 5 steps): 5 s on 4 vCPUs (AMD EPYC).", "r²SCAN relaxation (4 atoms, 3,072 k-points, 4 steps): 6 s on 16 vCPUs (AMD EPYC).", "B3LYP single point, 3 runs (4 atoms, 384 k-points): from 22 s to 97 s (spin-polarised) on 16 vCPUs, summing to 3.4 min.", "B3LYP relaxation (4 atoms, 384 k-points, 5 steps): 94 s on 16 vCPUs (AMD EPYC).", "Together these used 83 vCPU-minutes."]}}